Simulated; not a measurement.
{"series": "Interstitial Na at the dislocations of Si", "what_changes": "the dislocation", "about": "These values are gathered from the members' own records, and the series may have further members that aren't given here. A pair of members is compared in the methods that have both. The methods disagree on it if two put it in opposite orders, each by more than any stated margin, and it's otherwise too close to tell if one is within that margin. Signs are counted likewise. A percentage is null where the mean size is within the margin. Agreement between methods doesn't show that they're right.", "quantities": [{"quantity": "the binding energy at the best place found, with the Fermi level at mid-gap unless a note says otherwise, in eV (positive for attraction)", "methods_and_checks": ["Plane-wave PAW DFT, on periodic arrays of dislocations 1 to 4 nm apart. r²SCAN relaxed the structures, and the other methods are single points. This kind of calculation missed its small check against measurements. In Si, r²SCAN binds neutral O 44% and neutral B 90% more strongly than measured, and neutral Au 53% more weakly, though measurements average over sites. A weaker check of sites, mostly against images of nitride alloys, passed with 9 of 10: in eight cases in GaN, AlN and diamond (four from one experiment) r²SCAN puts the solute on the observed side of the core, as its size alone would, and in GaN it picks the dislocation that gathers more Al, but not the one that gathers more Mg. Binding energies in other hosts, and the charge levels, are unchecked."], "members": [{"member": "30° Shockley partial", "note": "Its charge is +1 at the core and +1 in the perfect crystal.", "r²SCAN": 1.76, "HSE06": 1.74, "dielectric-dependent r²SCAN hybrid": 1.75}, {"member": "90° Shockley partial (double period)", "note": "Its charge is +1 at the core and +1 in the perfect crystal.", "r²SCAN": 1.33, "HSE06": 1.31, "dielectric-dependent r²SCAN hybrid": 1.33}, {"member": "90° Shockley partial (single period)", "note": "Its charge is +1 at the core and +1 in the perfect crystal. Its record lists doubts.", "r²SCAN": 1.34, "HSE06": 1.31, "dielectric-dependent r²SCAN hybrid": 1.34}, {"member": "Frank partial of interstitial type", "note": "Its charge is +1 at the core and +1 in the perfect crystal.", "r²SCAN": 1.1, "HSE06": 1.09, "dielectric-dependent r²SCAN hybrid": 1.1}, {"member": "Frank partial of vacancy type", "note": "Its charge is +1 at the core and +1 in the perfect crystal.", "r²SCAN": 0.97, "HSE06": 0.94, "dielectric-dependent r²SCAN hybrid": 0.96}, {"member": "perfect 60° dislocation (glide set)", "note": "Its charge is +1 at the core and +1 in the perfect crystal. In r²SCAN the clean cell would itself take up charge at that Fermi level, so the neutral line isn't the true reference there.", "r²SCAN": 1.96, "HSE06": 1.92, "dielectric-dependent r²SCAN hybrid": 1.95}, {"member": "Lomer edge dislocation", "note": "Its charge is +1 at the core and +1 in the perfect crystal. Its record lists doubts.", "r²SCAN": 1.67, "HSE06": 1.63, "dielectric-dependent r²SCAN hybrid": 1.66}, {"member": "perfect screw dislocation (glide set)", "note": "Its charge is +1 at the core and +1 in the perfect crystal. Its record lists doubts.", "r²SCAN": 1.37, "HSE06": 1.36, "dielectric-dependent r²SCAN hybrid": 1.37}], "agreement": {"margin": 0.03, "all methods": {"on_each_member's_sign": {"agree": 8, "disagree": 0}, "on_each_pair's_order": {"agree": 26, "disagree": 0, "too_close_to_tell": 2}}, "HSE06 against r²SCAN": {"on_each_member's_sign": {"agree": 8, "disagree": 0}, "on_each_pair's_order": {"agree": 26, "disagree": 0, "too_close_to_tell": 2}, "mean_difference": -0.025, "mean_absolute_difference_as_percent_of_the_mean_size": 1.7, "mean_absolute_difference_in_changes_between_members_as_percent_of_their_mean_size": 3.5}, "dielectric-dependent r²SCAN hybrid against r²SCAN": {"on_each_member's_sign": {"agree": 8, "disagree": 0}, "on_each_pair's_order": {"agree": 26, "disagree": 0, "too_close_to_tell": 2}, "mean_difference": -0.005, "mean_absolute_difference_as_percent_of_the_mean_size": 0.3, "mean_absolute_difference_in_changes_between_members_as_percent_of_their_mean_size": 1.4}}}]}